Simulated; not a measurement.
{"formula": "CaMgIn", "space_group": "I4/mmm", "property": "plasma frequency and Fermi velocity", "method": {"name": "r²SCAN", "program": "The DFT code and BoltzTraP2 26.3.1", "known_error": "In our tests on 28 metals, its plasma frequencies missed the measured ones by 13% in the median and were mostly too high, most of all in the magnets Fe and FeSn, at 1.7 and 2.6 times the measured."}, "notes": ["BoltzTraP2 interpolated the bands from 739 irreducible k-points. The sums over the Fermi surface are at 300 K, without spin–orbit coupling. The plasma frequency is Drude's, unscreened. All electrons are taken to have one mean free path λ, which isn't calculated. Correlations that make electrons heavier are left out."], "structure": {"cell": {"a": 4.613, "c": 15.954}, "sites": [["Ca", "4e", 0, 0, 0.1698], ["Mg", "4c", 0, 0.5, 0], ["In", "4e", 0, 0, 0.3802]], "relaxed_in": "r²SCAN", "starting_structure": "a calculated one, made by putting other elements into a structure from the Materials Project or the Crystallography Open Database and relaxing it with the learned potential PET-OMat"}, "values": {"plasma_frequency_eV": 4.23, "rms_fermi_velocity_1e5_m_per_s": 5.81, "resistivity_times_mean_free_path_1e-16_ohm_m2": 17.2, "lowest_plasma_frequency_eV": 3.59, "highest_plasma_frequency_eV": 4.51, "resistivity_times_mean_free_path_along_best_axis_1e-16_ohm_m2": 15.6, "resistivity_times_mean_free_path_along_worst_axis_1e-16_ohm_m2": 21.7}, "ground_state": {"method": "r²SCAN", "program": "dft", "energy_above_hull_meV_per_atom": 51, "magnetic_order": "none"}, "notes_on_the_results": {"notes": ["The plasma frequency is 4.51 eV in the ab plane and 3.59 along c, with a root mean square of 4.23. On their own k-mesh, these sums have 0.57 states per eV and atom at the Fermi level.", "The resistivity times λ is 15.6 × 10⁻¹⁶ Ω m² in the ab plane and 21.7 along c, with a harmonic mean of 17.2.", "The remaining notes are on the crystal's structure and ground state.", "The crystal lies 51 meV per atom above another structure of this formula, one from OQMD in space group P-62m."]}, "run_times": {"this_property": ["r²SCAN single point with band energies, 2 runs (6 atoms, 288 k-points): 8 s (bands at 48 k-points) and 8 s (bands at 117 k-points) on 4 vCPUs (AMD EPYC).", "r²SCAN single point with band energies, 5 runs (6 atoms, 288 k-points): from 10 s (bands at 739 k-points) to 14 s (bands at 320 k-points) on 16 vCPUs (Intel Xeon), summing to 59 s.", "BoltzTraP2, band interpolation and Boltzmann transport, 4 runs (6 atoms, 6 bands): from 6 s (48 irreducible k-points) to 10 s (739 irreducible k-points) on 4 vCPUs (AMD EPYC), summing to 29 s.", "Together these used 19 vCPU-minutes."]}}